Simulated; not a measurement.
{"formula": "SrCa4Te5", "space_group": "I4/mmm", "property": "Seebeck coefficient against doping and temperature", "of": {"carriers": "electrons"}, "method": {"name": "Boltzmann equation at a constant relaxation time, on r²SCAN's bands with spin–orbit coupling and without rVV10", "program": "The DFT code and BoltzTraP2 26.3.1", "known_error": "In our only tests with gaps over 1 eV in r²SCAN, on three oxides and TiCoSb, whose gaps reach 2.2 eV, it fell short of all 14 measured coefficients, typically by a third. Our checks add no k-points between the lines that a note describes, so a value can occasionally be off by several times what they show, above all where many bands cross near an edge, as in a supercell."}, "notes": ["Each mass is that of one parabolic band with as many electrons and the same conductivity or Seebeck coefficient.", "The values without an axis are for grains of all orientations side by side.", "While one sign of carrier conducts, the coefficient depends on how the relaxation time changes with energy, and not on its length. The second set of values has scattering in proportion to the density of states, which in doped crystals missed measurements by more, nearly always falling short, and sometimes had the wrong sign.", "The highest power factor is sought among the dopings of 10¹⁷ to 10²¹ per cm³ that give the coefficient the carriers' own sign, and leave the Fermi level within 0.5 eV of the gap.", "Doping only moves the Fermi level in the static crystal's bands, which is crude at 10²¹ per cm³. Phonon drag and polarons are left out, and whether the crystal can be so doped or so heated isn't calculated.", "The remaining notes are on the crystal's structure and ground state.", "The gap in r²SCAN+rVV10 is typically 20 to 30% too narrow, by our tests.", "With spin–orbit coupling a gap in r²SCAN+rVV10 is usually too narrow, so it needn't be nearer the real one than the gap without."], "structure": {"cell": {"a": 4.542, "c": 32.041}, "sites": [["Sr", "2a", 0, 0, 0], ["Ca", "4e", 0, 0, 0.2011], ["Ca", "4e", 0, 0, 0.3987], ["Te", "2b", 0, 0, 0.5], ["Te", "4e", 0, 0, 0.1026], ["Te", "4e", 0, 0, 0.2997]], "relaxed_in": "r²SCAN+rVV10", "starting_structure": "a calculated one from the Alexandria database"}, "values": {"net_doping_per_cm3": [1e+18, 1e+19, 1e+20, 1e+21], "seebeck_coefficient_microvolt_per_K": {"300 K": [-485, -290, -115, -30], "600 K": [-574, -376, -188, -58], "900 K": [-627, -430, -237, -84]}, "seebeck_coefficient_with_scattering_by_density_of_states_microvolt_per_K": {"300 K": [-437, -245, -85, -17], "600 K": [-527, -330, -146, -32], "900 K": [-578, -380, -190, -49]}, "seebeck_coefficient_by_axis_microvolt_per_K": {"a": {"300 K": [-484, -289, -116, -30], "600 K": [-574, -376, -188, -59], "900 K": [-627, -429, -237, -85]}, "c": {"300 K": [-488, -291, -113, -30], "600 K": [-573, -376, -188, -55], "900 K": [-628, -430, -238, -80]}}, "conductivity_over_relaxation_time_1e18_per_ohm_m_s": {"300 K": [0.076, 0.76, 7.3, 63], "600 K": [0.072, 0.72, 7.0, 62], "900 K": [0.069, 0.69, 6.8, 61]}, "conductivity_over_relaxation_time_by_axis_1e18_per_ohm_m_s": {"a": {"300 K": [0.08, 0.79, 7.6, 65], "600 K": [0.075, 0.75, 7.4, 64], "900 K": [0.072, 0.72, 7.1, 63]}, "c": {"300 K": [0.069, 0.69, 6.7, 60], "600 K": [0.066, 0.65, 6.4, 58], "900 K": [0.063, 0.63, 6.2, 56]}}, "undoped_seebeck_coefficient_microvolt_per_K": {"900 K": -247}, "undoped_seebeck_coefficient_with_scattering_by_density_of_states_microvolt_per_K": {"900 K": null}, "undoped_seebeck_coefficient_by_axis_microvolt_per_K": {"a": {"900 K": -246}, "c": {"900 K": null}}, "undoped_conductivity_over_relaxation_time_1e18_per_ohm_m_s": {"900 K": 0.00024}, "undoped_conductivity_over_relaxation_time_by_axis_1e18_per_ohm_m_s": {"a": {"900 K": 0.00025}, "c": {"900 K": 0.00022}}, "undoped_carriers_of_each_sign_per_cm3": {"900 K": 2100000000000000.0}, "fermi_level_above_the_conduction_band_bottom_eV": {"300 K": [-0.08, -0.01, 0.08, 0.36], "600 K": [-0.21, -0.09, 0.05, 0.35], "900 K": [-0.37, -0.19, 0.01, 0.34]}, "conductivity_mass_in_electron_masses": {"300 K": [0.37, 0.37, 0.38, 0.45], "600 K": [0.39, 0.39, 0.4, 0.45], "900 K": [0.41, 0.41, 0.42, 0.46]}, "seebeck_mass_in_electron_masses": {"300 K": [0.94, 0.94, 0.92, 1.0], "600 K": [0.93, 0.93, 0.93, 0.98], "900 K": [0.94, 0.94, 0.95, 0.97]}, "highest_power_factor_over_relaxation_time_1e10_W_per_m_K2_s": {"300 K": 10, "600 K": 27, "900 K": 48}, "doping_at_that_power_factor_per_cm3": {"300 K": 7e+19, "600 K": 2e+20, "900 K": 4e+20}, "seebeck_coefficient_at_that_power_factor_microvolt_per_K": {"300 K": -143, "600 K": -132, "900 K": -134}, "gap_of_these_bands_eV": 1.67}, "ground_state": {"method": "r²SCAN+rVV10", "program": "dft", "energy_above_hull_meV_per_atom": 11, "magnetic_order": "none"}, "notes_on_the_results": {"notes": ["The bands have a gap of 1.67 eV, against a gap of 1.95 eV without spin–orbit coupling.", "The sums count the calculated bands' states within 1.2 eV of the band edges, with BoltzTraP2's limit on the Fermi function's argument (fd._FD_XMAX) set to 60. For the second set, our script finds the mean squared velocity at each energy in bins of 0.005 meV, on up to eight randomly shifted k-meshes.", "BoltzTraP2 interpolated the bands from 465 k-points that symmetry leaves distinct, and misses further points near the edges by about 1 meV. The crystal's lattice planes lie up to 16.0 Å apart, so each k-point near a band edge was put on a line of 16 across the zone, at right angles to those planes. As a check, the sums were repeated with lines of half as many, and with a Fourier series that is smoother from one line to the next, each time with other random shifts. That changes the given tables of Seebeck coefficients and conductivities by 5% or less, with a coefficient's size taken as at least 86 μV/K and at most 500. Any that it changes by over 5%, or doesn't give, is null, as is an axis's coefficient wherever its conductivity is. So is any mass or power factor that rests on one, or itself changes by over 10%, or whose best doping isn't settled.", "The undoped values hang on the gap, and the coefficient above all on the assumption that electrons and holes have the same relaxation time. At 900 K they hold only for a perfect crystal, since a real one's defects can outnumber so few carriers. At 300 and 600 K so few carriers cross the gap that they aren't given."]}, "run_times": {"this_property": ["r²SCAN single point, 2 runs (10 atoms): 8 s (25 k-points) and 13 s (128 k-points) on 4 vCPUs (AMD EPYC).", "r²SCAN single point with band energies, 3 runs (10 atoms, 25 k-points): from 10 s (bands at 6 k-points) to 19 s (bands at 49 k-points) on 4 vCPUs (AMD EPYC), summing to 42 s.", "r²SCAN+SOC single point with band energies, 4 runs (10 atoms, 25 k-points): from 12 s (bands at 21 k-points) to 37 s (bands at 73 k-points) on 16 vCPUs, summing to 1.7 min.", "r²SCAN+SOC single point with band energies, 2 runs (10 atoms, 25 k-points, bands at 161 k-points): 54 to 71 s each on 16 vCPUs (Intel Xeon).", "BoltzTraP2, band interpolation and Boltzmann transport, 3 runs (10 atoms, 13 bands): from 26 s to 33 s (both of those: 465 irreducible k-points) on 4 vCPUs (Intel Xeon), summing to 88 s.", "Together these used 71 vCPU-minutes."]}}